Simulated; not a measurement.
{"formula": "Ag3NiF6", "space_group": "P2_1/c", "property": "magnetic ground state among collinear orders", "method": {"name": "r²SCAN+U (U = 2.4 eV on Ni)", "program": "dft", "known_error": "On oxides and halides with a U in our tests, it told rightly whether a magnet has a net moment or is an antiferromagnet in 158 of 184, missed measured ordered moments by 0.3 μB on average, and gave an order to 10 of 11 that really have none. Its competing phases and elements may have used one too. Put on one zero, their energies agreed within 0.13 meV per atom in nine of ten, but about one magnetic run in fifty ended in another state."}, "notes": ["The moments are spins alone, and a site's is that within a sphere whose radius is about 0.4 of its atom's shortest bond.", "A label such as Ag1 counts that element's sites, in the structure's order."], "caution": "Some of these results are doubtful; see the notes after them.", "structure": {"cell": {"a": 5.459, "b": 5.648, "c": 10.023, "beta": 120.05}, "sites": [["Ag", "2a", 0, 0, 0], ["Ag", "4e", 0.2683, 0.0537, 0.7561], ["Ni", "2d", 0.5, 0, 0.5], ["F", "4e", 0.1876, 0.0335, 0.287], ["F", "4e", 0.2623, 0.6966, 0.0581], ["F", "4e", 0.3697, 0.2089, 0.0604]], "relaxed_in": "r²SCAN+U (U = 2.4 eV on Ni)", "starting_structure": "a calculated one from the Alexandria database"}, "values": {"magnetic_order": "ferrimagnetic", "kind_of_order_is_decided_in_this_method": true, "net_moment_μB_per_formula_unit": 1.0, "magnetisation_T": 0.087, "site_moments_μB": {"Ag1": -0.5, "Ni": 1.68, "F2": -0.06, "F3": -0.06}, "list_of_orders": [{"order": "parallel spins on Ni with Ag1 opposed", "energy_meV_per_magnetic_atom": -143}, {"order": "spins opposed in none of the Ni–Ni pairs at 5.46 Å and all at 5.75 Å", "energy_meV_per_magnetic_atom": -141}, {"order": "spins opposed in all of the Ni–Ni pairs at 5.46 Å and half at 5.75 Å", "energy_meV_per_magnetic_atom": -74}, {"order": "parallel spins", "energy_meV_per_magnetic_atom": 0}]}, "ground_state": {"method": "r²SCAN+U", "program": "dft", "energy_above_hull_meV_per_atom": 12}, "notes_on_the_results": {"notes": ["By their coarse meshes of k-points, the list's energies can be several meV off.", "The pairs that F bridges at over 140° are Ag–F–Ni at 3.93 Å (142 to 145°) and 4.34 Å (150°), all opposed.", "This is the lowest state found from 55 collinear starts. The list's distances and energies, per Ni, are from rougher runs with fewer k-points, on one structure close to the final one. With the two compared states relaxed and with the full k-points, the best other state whose large spins aren't parallel lies 1.7 meV per Ni higher. The list leaves out further states, from +1.6 up.", "The electrons with a U may settle in several states, and this is the lowest that a search found in this cell.", "The crystal has moments on Ag, which has no U, and in our tests on such compounds so narrow a gap in r²SCAN+U was typically a seventh of HSE06's."]}}